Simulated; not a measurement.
{"formula": "CeB6", "space_group": "Pm-3m", "property": "a calculation that gave no result", "of": {"calculation": "magnetocrystalline anisotropy", "settings": {"functional": "r2SCAN", "self-consistent": false}}, "method": {"name": "magnetocrystalline anisotropy, for the crystal as relaxed in r²SCAN", "program": "dft"}, "notes": ["The remaining notes are on the crystal's structure and ground state.", "r²SCAN leaves the 4f electron of trivalent Ce at the Fermi level, which can make an insulator a metal. A partly filled 4f shell has several states in r²SCAN, and a calculation can end in one that is up to 0.1 eV per atom above the lowest.", "r²SCAN can give a metal moments that are too large, or that the real one lacks, and can choose the wrong order."], "caution": "The crystal's structure or ground state is in some doubt; see the notes after the results.", "structure": {"cell": {"a": 4.127}, "sites": [["Ce", "1a", 0, 0, 0], ["B", "6f", 0.1993, 0.5, 0.5]], "relaxed_in": "r²SCAN", "starting_structure": "a measured one from the Crystallography Open Database"}, "ground_state": {"method": "r²SCAN", "program": "dft", "energy_above_hull_meV_per_atom": 0, "magnetic_order": "antiferromagnetic", "kind_of_order_is_decided_in_this_method": false}, "notes_on_the_results": {"notes": ["The anisotropy is not settled, since the spins' response to spin–orbit coupling could not be solved.", "The remaining notes are on the crystal's structure and ground state.", "The magnetic order is undecided, since the states that were compared may fill their orbitals differently."]}, "run_times": {"this_calculation": ["r²SCAN single point with force-theorem magnetic anisotropy, stopped by an error (14 atoms, 441 k-points, spin-polarised): 24 s on 16 vCPUs (AMD EPYC)."]}}